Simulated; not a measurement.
{"formula": "EuZn5", "space_group": "P6/mmm", "property": "Bader charges", "method": {"name": "r²SCAN, with Bader's analysis of the density", "program": "our DFT code", "known_error": "In our tests on over 100 crystals, our DFT code's and VASP's mean charges of an element differed by 0.01 e in the median, and by about 0.3 e at most, in perchlorates, where our DFT code's match a calculation with all the electrons."}, "notes": ["Sites are numbered by element in the order of the structure's list, and are given only where an element's atoms differ by 0.05 e or more.", "A Bader charge is not an oxidation state: in a salt it's usually smaller, and in an alloy it also counts how the atoms share the space.", "Our own script averages the atoms' charges, and gives any maximum of the density on a bond between two like atoms of a non-metal or metalloid to those atoms.", "Electrons between the atoms, as in an electride, count as an atom's unless the density has a maximum there.", "The remaining notes are on the crystal's structure and ground state.", "r²SCAN puts Eu's filled 4f levels too high, which narrows the gap of a compound of divalent Eu or closes it, and its volume can be 5% too small.", "r²SCAN can choose the wrong magnetic order in a metal."], "caution": "The crystal's structure or ground state is in some doubt; see the notes after the results.", "values": {"mean_charges_e": {"Eu": 1.26, "Zn": -0.25}, "charges_of_unlike_sites_e": {"Zn1": -0.21, "Zn2": -0.28}, "mean_basin_volumes_Å3": {"Eu": 20.1, "Zn": 17.0}}, "structure": {"cell": {"a": 5.373, "c": 4.198}, "sites": [["Eu", "1a", 0, 0, 0], ["Zn", "2c", "1/3", "2/3", 0], ["Zn", "3g", 0.5, 0, 0.5]], "relaxed_in": "r²SCAN", "starting_structure": "a measured one from the Crystallography Open Database"}, "ground_state": {"method": "r²SCAN", "program": "our DFT code", "energy_above_hull_meV_per_atom": 0, "magnetic_order": "antiferromagnetic"}, "notes_on_the_results": {"notes": ["The remaining notes are on the crystal's structure and ground state.", "Its volume ends 5% smaller than in the measured structure from which it began, which is beyond the usual error.", "A non-collinear magnetic order, of which none was calculated, is likely to be lower.", "In its magnetic order, a distortion strains the crystal by up to 0.3%, which is averaged out in the structure that is given."]}, "run_times": {"this_property": ["Our DFT code, r²SCAN single point with Bader charges (12 atoms, 600 k-points, spin-polarised): 33 s on 16 vCPUs (AMD EPYC)."]}}